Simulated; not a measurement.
{"step": "Ru(cyclo[C(CHCH3)CHCHCHCH])* → Ru* + cyclo[C(CHCH3)CHCHCHCH]*", "covered_by": "Al*, 8 in the cell, or 7.4 a nm²", "face": "RuAl(100)", "about": "Part of a network of reactions for the thermal atomic layer deposition of RuAl on itself. The slab was cut from the crystal at rev-vdW-DF2's lattice (a = 2.993 Å), and is 8.8 Å thick, with its lowest 57% of atoms held and Al outermost. In rev-vdW-DF2 it had the lowest surface energy of 8 endings of 5 low-index faces that aren't polar, each in its smallest cell, at chemical potentials midway between those of the film's equilibria with its two neighbouring solids. In rev-vdW-DF2's tests of this slab with Cl, CO and an adatom, a finer k-mesh than the energies' moved an energy of adsorption by up to 0.02 eV (0.9%), a wider cell (where the site was the same) by 0.02 eV (0.9%), and more held layers by 0.02 eV (1.2%), where the percentages are of those energies' mean size.", "method": "Plane-wave PAW DFT in our DFT code. rev-vdW-DF2 made the structures and vibrations, from starts that learned potentials proposed, and r²SCAN+rVV10, optB88-vdW and RPBE are single points on those structures. optB88-vdW is close kin to rev-vdW-DF2, so their agreement shows little. RPBE has no dispersion, so it binds large fragments too weakly, to the slab and to each other. A star marks what is adsorbed. Energies are electronic, with no zero-point energy unless they say so. PET-MAD ran with D3 dispersion. The slab is Al48Ru36, with its lowest 48 atoms held, in a cell of 1.07 nm² by 27.5 Å, with a dipole correction. Its k-mesh is 2×2 shifted for structures and 3×3 for energies, which are extrapolated from a Gaussian smearing of 0.2 eV. Each energy had a search for lower electronic states. rev-vdW-DF2's also tested for a magnet, and the other methods have spin only where it found one. In a bond or a structure the slab's atoms are marked (s) and the layer's (l), and z is from the slab's highest atom under the layer alone. Atoms count as bonded within 1.22 times the sum of their covalent radii plus 0.1 Å, and hollows of different stacking aren't told apart. Wavenumbers are with the slab held still, so by the reduced mass the stretch of a bond to one of its atoms is too low, by up to about half where that atom is much the lighter. The layer is held still too, so the stretch of a heavy atom's bond to one of its light atoms can be several times too low. The layer serves as the surface. Its atoms stay near their places in the lowest arrangement found in which all touch the slab, and none of the slab's moves by over about 1.8 Å. Each energy is taken against that layer alone. Whatever the equation names is added to the whole layer. Whether such a layer would form, or last at a process's temperature, isn't tested here. Each reactant and product is at its lowest found, in a cell of its own with the whole layer.", "the_layer_alone_in_rev-vdW-DF2": {"copies_by_their_bonds": {"Al to 4 Al": 4, "Al to 4 Al and 1 Ru": 4}, "contacts_of_bonding_length_between_copies": {"Al–Al": 12}}, "search": "The learned potential PET-MAD began 64 scans, and refined the lowest. DFT tried 2 of its lowest paths, and a lower one may exist. Moves between sites are taken to be faster than the step.", "known_errors": ["Against 15 barriers of small molecules on Ru, Rh, Ir and NiAl, derived from measurements (three are those of functionals that match molecular beams, one of them RPBE), the mean absolute error was 0.41 eV (46% of the mean size) in rev-vdW-DF2, 0.50 (55%) in r²SCAN+rVV10, 0.35 (39%) in optB88-vdW and 0.16 (18%) in RPBE. On average rev-vdW-DF2 put the 7 from the gas 0.56 eV (77%) too low, the 5 splittings on the surface 0.29 eV (31%) too low and the 3 recombinations 0.28 eV (22%) too high. In rev-vdW-DF2, 29 differences between them of over 0.2 eV (0.87 on average) were 58% off, and 86% had the right sign. So rev-vdW-DF2 missed our pass mark (0.2 eV and 25%, with differences under 50% off and 85% right in sign). RPBE met it. Trends between faces are barely tested. No measured case had a halogen, a precursor or a large ligand, or was on Mo or a silicide.", "In all 26 whole reactions that were checked against tabulated enthalpies (of metal halides, carbonyls and RuO₄), all four methods put the way from the gaseous precursor to the film too far uphill, by a mean 1.6 to 1.9 eV a molecule (47% to 57% of the mean size). Their spread doesn't show this error, and how it's shared among the steps is unknown.", "That check is of clean faces. Among spectators only two values were checked, water's binding among O on Ru and CO's barrier to burning among O on Rh (with 0.44 of a layer, against the measured 0.5), and the mean absolute error was 0.18 eV (20% of the mean size) in rev-vdW-DF2, 0.33 (37%) in r²SCAN+rVV10, 0.18 (21%) in optB88-vdW and 0.27 (30%) in RPBE. These are too few for a pass.", "A lower arrangement may exist. A fragment that is no step's reactant has seldom had such a start.", "Of 161 random states and tops on covered faces, a search twice as long from another seed found one lower by over 0.1 eV for 29 (18%), by 1.12 eV at most, and only a higher one for 25. It found one for 1 of the 2 that had none.", "In 14 random cases with no spin in the narrower cells, VASP's r²SCAN+rVV10 gave the saddles' heights over their two ends within 0.008 eV of this program's on average (1.0% of their mean size), and 0.04 eV at worst."], "outcome": "On the lowest proposed path DFT couldn't converge this step's saddle, so the barrier is only an estimate, which may be too high or too low. The top is no stationary point: DFT relaxed it with its reacting coordinates held where PET-MAD's path was highest, and with springs on any other bond within the adsorbate that was about to part. Its distances from the slab were held too, as a first relaxation slid away from that point or was otherwise unsound. ", "top_above_the_reactants_eV": {"clean": {"rev-vdW-DF2": 1.15, "r²SCAN+rVV10": 1.31, "optB88-vdW": 1.05, "RPBE": 1.2}}, "top_above_the_products_eV": {"clean": {"rev-vdW-DF2": 0.57, "r²SCAN+rVV10": 0.53, "optB88-vdW": 0.59, "RPBE": 0.67}}, "reaction_energy_eV": {"covered": {"rev-vdW-DF2": 1.12, "r²SCAN+rVV10": 1.27, "optB88-vdW": 0.92, "RPBE": 1.31, "range": "0.39 eV, 34% of their mean size (0.35 eV without RPBE)", "signs": "agree"}, "clean": {"rev-vdW-DF2": 0.58, "r²SCAN+rVV10": 0.78, "optB88-vdW": 0.46, "RPBE": 0.53}}, "in_rev-vdW-DF2": {"apart": {"Ru(cyclo[C(CHCH3)CHCHCHCH])*": "Ru to 5 Al; C to 1 Al", "Ru*": "Ru to 5 Al", "cyclo[C(CHCH3)CHCHCHCH]*": "C to 1 Al (×3)"}, "at_the_top": {"bonds_to_the_slab_Å": {"Ru1–Al(l)": [2.38, 2.41, 2.43, 2.44], "Ru1–Al(s)": [2.67], "C6–Al(l)": [2.12], "C15–Al(l)": [2.08]}, "own_bonds_Å": {"C2–C6": 1.52, "C6–C8": 1.47, "C8–C9": 1.4, "C9–C11": 1.44, "C11–C13": 1.38, "C8–C15": 1.48, "C13–C15": 1.47}, "bader_charge_e": -3.89, "bader_charges_e": {"Ru1": -2.65, "C2": 0.03, "C6": -0.48, "C8": -0.06, "C9": -0.1, "C11": -0.04, "C13": -0.07, "C15": -0.53}, "work_function_eV": {"the_layer_alone": 4.17, "with_it": 4.13}}}, "notes": ["On the clean face, the saddle's mode hardly changes the reacting Ru–C distance, so it's mainly another motion, such as a turn, a slide or an approach to the slab."], "doubts": ["Some of these results are doubtful; see the notes after them."], "notes_on_the_results": {"doubts": ["In rev-vdW-DF2 1 of 5 starts of cyclo[C(CHCH3)CHCHCHCH]* didn't stay as they were. The lowest of those moved an atom of the surface by 1.6 Å, 0.11 eV above the given state."]}, "run_times": ["a search for a fragment's layers with the learned potential PET-MAD (108 atoms): 731 s on 16 vCPUs (AMD EPYC).", "anneals by molecular dynamics, and relaxations with a learned potential, and not DFT (92 atoms): 118 s on one shared H100.", "relaxations with a learned potential, and not DFT (92 atoms): 1 s on one shared H100.", "rev-vdW-DF2 relaxation of a slab in our DFT code, 5 runs (92 atoms): 37 to 62 s each on 16 vCPUs (AMD EPYC).", "rev-vdW-DF2 single point on a slab in our DFT code, with a search for lower electronic states, 4 runs (92 to 108 atoms): 19 to 350 s each on 16 vCPUs (AMD EPYC, Intel Xeon).", "a search for a fragment's poses with the learned potential PET-MAD (108 atoms): 658 s on 16 vCPUs (AMD EPYC).", "a search for a step's saddles with the learned potential PET-MAD (108 atoms): 4,686 s on 16 vCPUs (Intel Xeon).", "rev-vdW-DF2 search for a saddle and its ends in our DFT code, with the learned potential PET-MAD choosing the steps (108 atoms): 3,040 s on 16 vCPUs (Intel Xeon).", "r²SCAN+rVV10 single point on a slab in our DFT code, with a search for lower electronic states, 2 runs (92 to 108 atoms): 193 to 247 s each on 16 vCPUs (Intel Xeon).", "optB88-vdW single point on a slab in our DFT code, with a search for lower electronic states, 2 runs (92 to 108 atoms): 40 to 48 s each on 16 vCPUs (AMD EPYC).", "RPBE single point on a slab in our DFT code, with a search for lower electronic states, 2 runs (92 to 108 atoms): 49 to 117 s each on 16 vCPUs (Intel Xeon).", "rev-vdW-DF2 relaxation of a held top in our DFT code, with the learned potential PET-MAD choosing the steps (108 atoms): 67 s on 16 vCPUs (AMD EPYC).", "rev-vdW-DF2 force constants of an adsorbate by finite differences in our DFT code, 3 runs (108 atoms): 367 to 2,543 s each on 16 vCPUs (AMD EPYC, Intel Xeon)."]}